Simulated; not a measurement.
{"formula": "ReB4", "space_group": "P6_3/mmc", "property": "relaxed structure and ground state", "method": {"name": "BLYP", "program": "dft", "in_general": "The crystal is relaxed with density functional theory in a plane-wave PAW code, using BLYP, a GGA functional, with spin. DFT starts from a learned potential's guess (PET-MAD or PET-OMat) where that lies near the starting structure, and from the starting structure too where the guess goes far. A few collinear magnetic orders are tried wherever a moment survives, and the relaxation keeps the starting symmetry unless such an order lowers it. All this is at 0 K, for perfectly ordered crystals, without zero-point energy, spin–orbit coupling, a Hubbard U or long-range dispersion forces."}, "values": {"volume_Å3_per_atom": 8.32, "density_g_per_cm3": 9.16, "formation_energy_eV_per_atom": -0.106, "band_gap_eV": 0.0, "magnetic_order": "none"}, "structure": {"cell": {"a": 2.975, "c": 10.862}, "sites": [["Re", "2c", "1/3", "2/3", 0.25], ["B", "4f", "1/3", "2/3", 0.0416], ["B", "4f", "1/3", "2/3", 0.6144]], "relaxed_in": "BLYP", "starting_structure": "a guess, made by putting its elements into the structure of WB4 from the Open Quantum Materials Database", "before_relaxation": {"space_group": "P6_3/mmc", "cell": {"a": 2.951, "c": 10.999}, "sites": [["Re", "2c", "1/3", "2/3", 0.25], ["B", "4f", "1/3", "2/3", 0.0454], ["B", "4f", "1/3", "2/3", 0.6109]]}}, "notes_on_the_results": {"notes": ["Relaxed ReB₄: space group P6_3/mmc, 10 atoms in the primitive cell, 8.32 Å³ per atom, 9.16 g/cm³", "Neighbours: Re has 8 B at 2.26 Å and 6 Re at 2.97 Å. B1 has 7 B (1 at 1.69, 3 at 1.89 and 3 at 1.94 Å) and 1 Re at 2.26 Å. B2 has 4 B (1 at 1.69 and 3 at 1.89 Å) and 3 Re at 2.26 Å.", "Formation energy: −0.106 eV per atom, from hcp Re (space group P6_3/mmc) and α-rhombohedral B (space group R-3m).", "Magnetism: no moments survive from a start with parallel spins.", "Band gap (BLYP): none, so it is a metal. The density of states at the Fermi level, averaged over about 0.1 eV, is 0.20 per eV per atom."]}, "run_times": {"this_calculation": ["The learned potential PET-MAD, first guess at the structure, which DFT may not use (10 atoms): 10 s on 4 vCPUs (AMD EPYC).", "BLYP single point, 4 runs (10 atoms): from 4 s (192 k-points, spin-polarised) to 6 s (1,445 k-points) on 4 vCPUs (AMD EPYC), summing to 19 s.", "BLYP relaxation (10 atoms, 676 k-points, 7 steps): 8 s on 4 vCPUs (AMD EPYC).", "BLYP relaxation (10 atoms, 1,445 k-points, 5 steps): 4 s on 16 vCPUs (AMD EPYC).", "BLYP single point with band energies (10 atoms, 676 k-points, bands at 216 k-points): 9 s on 4 vCPUs (AMD EPYC).", "Together these used 4.1 vCPU-minutes."]}}